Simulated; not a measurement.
{"formula": "AgVO3", "space_group": "Cm", "property": "quasiparticle band gap", "method": {"name": "G₀W₀ from r²SCAN with the DFT code's correction for the incomplete basis, without phonons or spin–orbit coupling, but for the values that name the coupling", "program": "The DFT code, with the basis correction from", "known_error": "In our tests on 28 compounds of Ti, V or Cr, G₀W₀ from r²SCAN with the basis correction and the self-energy's diagonal alone missed 9 measured band gaps by 0.3 eV on average (by 6% in the median) and by 0.9 at worst, and was too wide in 7 and too narrow in 2. It lay from 0.27 eV below to 2.61 eV above the 19 measured optical gaps, which excitons can lower, and differed from them by 32% in the median. Spin–orbit coupling was included in 24 of those tests."}, "notes": ["For the gap with spin–orbit coupling, each band edge is moved as the coupling moves it in r²SCAN.", "Excitons absorb light below this gap: by some tens of meV in a covalent semiconductor, by up to several tenths of an eV in an oxide, and by 1 to 4 eV where molecular ions or separate groups, such as NO₂⁻ or VO₄³⁻, hold them.", "Coordinates of k are in the reciprocal axes of the conventional cell."], "caution": "Some of these results are doubtful; see the notes after them.", "values": {"band_gap_eV": 2.92, "gap_type": "indirect, but nearly direct", "valence_top_at": "near k = (1, 0.33, 0)", "conduction_bottom_at": "zone-boundary point k = (0.5, 0.5, 0)", "least_direct_gap_eV": 2.96, "least_direct_gap_at": "zone-boundary point k = (0.5, 0.5, 0)", "numerical_error_eV": 0.25, "quasiparticle_weight_at_valence_top": 0.71, "quasiparticle_weight_at_conduction_bottom": 0.7, "gap_between_the_same_states_in_r²SCAN_eV": 1.75, "gap_between_the_same_states_with_bare_exchange_eV": 13.9, "band_gap_with_spin_orbit_eV": 2.9, "least_direct_gap_with_spin_orbit_eV": 2.94}, "structure": {"cell": {"a": 18.106, "b": 3.553, "c": 8.012, "beta": 104.64}, "sites": [["Ag", "2a", 0, 0, 0], ["Ag", "2a", 0.0988, 0, 0.7311], ["Ag", "2a", 0.2973, 0, 0.9079], ["Ag", "2a", 0.5508, 0, 0.3697], ["V", "2a", 0.2294, 0, 0.4303], ["V", "2a", 0.4205, 0, 0.6383], ["V", "2a", 0.6772, 0, 0.0944], ["V", "2a", 0.8719, 0, 0.3021], ["O", "2a", 0.1428, 0, 0.4645], ["O", "2a", 0.2005, 0, 0.1529], ["O", "2a", 0.2894, 0, 0.6247], ["O", "2a", 0.3601, 0, 0.3651], ["O", "2a", 0.4279, 0, 0.8517], ["O", "2a", 0.5129, 0, 0.6302], ["O", "2a", 0.5852, 0, 0.104], ["O", "2a", 0.6712, 0, 0.8814], ["O", "2a", 0.7389, 0, 0.3607], ["O", "2a", 0.8126, 0, 0.1024], ["O", "2a", 0.8989, 0, 0.575], ["O", "2a", 0.9587, 0, 0.27]], "relaxed_in": "r²SCAN", "starting_structure": "a calculated one from the Materials Project"}, "ground_state": {"method": "r²SCAN", "program": "dft", "energy_above_hull_meV_per_atom": 0, "band_gap_eV": 1.74, "magnetic_order": "none"}, "notes_on_the_results": {"notes": ["Other k-points, in another valley or along a flat band, lie so near an edge in energy that whether the gap is direct is too close to tell. Taken at face value, the valence band is 0.02 eV lower at a point near k = (0.27, 0.27, 0.2) than at a point near k = (1, 0.33, 0), and the conduction band is about as high at a point near k = (0, 0.4, 0) as at the zone-boundary point k = (0.5, 0.5, 0).", "In r²SCAN the valence-band top is at the zone-boundary point k = (0.5, 0.5, 0), where G₀W₀'s band is too near its own top to tell which is higher.", "On 25 k-points, with the screening and the empty bands cut off at 100 eV, G₀W₀'s gap is an unconverged 3.02 eV between the final edge states. Extrapolating the mesh, from 10 and 25 points, changes that by 0.00 eV. The DFT code's own correction for the incomplete basis, taken from two further runs on that finer mesh, one without it and one with it and with the program's own choice of bands and screening cutoff, changes it by −0.10 eV. An edge lies between the mesh's points, where the correction is interpolated. The numerical error is about ±0.25 eV, mostly from the basis. The basis's share of that error isn't measured for this crystal, but is taken as 40% of the correction, and at least 0.25 eV.", "The compact d levels of Ag and V converge very slowly with the basis in GW, so where they form a band edge, the gap rests on the DFT code's correction for that basis, and may be off by a few tenths of an eV. Its accuracy isn't established for V, where the error may be larger.", "As is usual, this G₀W₀ takes only the self-energy's diagonal, and linearises the quasiparticle equation. The weights Z are from the runs without the basis correction.", "The DFT code gives the quasiparticle levels and their correction for the basis, and our own scripts extrapolate them in k-points and interpolate them onto a denser mesh of k-points."]}, "run_times": {"this_property": ["G₀W₀@r²SCAN quasiparticle energies with their ground state (20 atoms, 10 k-points, 666 bands, 100 eV screening cutoff): 74 s on 4 vCPUs (AMD EPYC).", "G₀W₀@r²SCAN quasiparticle energies with their ground state (20 atoms, 25 k-points, 666 bands, 100 eV screening cutoff): 47 s on 16 vCPUs (AMD EPYC).", "r²SCAN single point with band energies, 2 runs (20 atoms, 60 k-points): 19 s (bands at 4 k-points) and 20 s (bands at 9 k-points) on 4 vCPUs (AMD EPYC).", "G₀W₀@r²SCAN quasiparticle energies without the basis correction, with their ground state (20 atoms, 25 k-points, 666 bands, 100 eV screening cutoff): 6.0 min on 4 vCPUs (Intel Xeon).", "G₀W₀@r²SCAN quasiparticle energies with the basis correction, with their ground state (20 atoms, 25 k-points, 462 bands, 101 eV screening cutoff): 6.8 min on 4 vCPUs (Intel Xeon).", "r²SCAN+SOC single point with band energies (20 atoms, 60 k-points, with a search for the band edges over many further k-points): 38 s on 16 vCPUs (AMD EPYC).", "Together these used 82 vCPU-minutes."]}}